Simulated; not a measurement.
{"formula": "Zn2GaTaN4", "space_group": "Pmn2_1", "property": "spontaneous polarisation and its reversal", "method": {"name": "r²SCAN, by the Berry phase along a path from a relaxed non-polar structure, at 0 K", "program": "The DFT code, with our own scripts for that structure, the path, the branch and the barrier", "known_error": "In our tests on 22 ferroelectric phases, the polarisation at 0 K was typically 28% from the one measured at finite temperature and usually too high, by half or more in all five with barriers under 5 meV per atom. At worst it was 6.6 times the measured one in SrBi₂Ta₂O₉ and 3.5 times in Sn₂P₂S₆, or 1.9 and 2.3 times other published values, which we took up only after seeing those misses. No measurement tests the barrier or the field."}, "notes": ["The polarisation is the change from the reference, a non-polar structure halfway to the reversed crystal, on the one branch that the Berry phase follows over 7 points of a path from there to the crystal, which are interpolated and not relaxed. It is the charge that this route carries, and one that moves other atoms, or turns whole molecules, can give another size or the opposite sign.", "The reference was relaxed with its symmetry held, and is given with its own axes, origin and order of sites.", "The shifts of the crystal's sites run from the reference to the crystal, and are measured from the mean of the N atoms.", "The reference is the top of the path. Another route could be easier.", "The ideal field comes from the path's steepest slope of the energy against the polarisation, with the whole crystal turning over at once. Real crystals switch at far lower fields, by moving the walls between domains, if they don't break down first.", "Of six far references that were found, DFT was given only the two that a learned potential, PET-OMat, chose after relaxing each itself. No value here is the potential's.", "References were sought only in the crystal's primitive cell. An antipolar order that needs a larger cell wasn't tried, and could lie far lower, even below the crystal.", "The values leave out spin–orbit coupling.", "The remaining notes are on the crystal's structure and ground state.", "The gap in r²SCAN is typically 20 to 30% too narrow, by our tests."], "caution": "Some of these results are doubtful; see the notes after them.", "structure": {"cell": {"a": 6.546, "b": 5.661, "c": 5.277}, "sites": [["Zn", "4b", 0.2498, 0.1685, 0], ["Ga", "2a", 0, 0.6732, -0.0002], ["Ta", "2a", 0, 0.3335, 0.5006], ["N", "2a", 0, 0.3498, 0.134], ["N", "2a", 0, 0.6536, 0.6306], ["N", "4b", 0.2503, 0.1735, 0.6117]], "relaxed_in": "r²SCAN", "starting_structure": "a calculated one from the Alexandria database"}, "values": {"spontaneous_polarisation_μC_per_cm2": 127, "switching_barrier_upper_bound_meV_per_atom": 145, "polar_well_depth_upper_bound_meV_per_atom": 145, "ideal_switching_field_upper_bound_MV_per_cm": 28.4, "its_components_along_the_axes_μC_per_cm2": {"c": -127}, "quanta_between_branches_μC_per_cm2": {"c": 43.2}, "shifts_along_the_polarisation_Å": {"Zn": 0.64, "Ga": 0.64, "Ta": 0.64, "N1": -0.06, "N2": -0.05, "N3": 0.05}, "reference_band_gap_eV": 2.07, "reference_energy_above_the_crystal_meV_per_atom": 145, "reference_structure": {"space_group": "Pmmn", "origin_choice": 2, "cell": {"a": 4.555, "b": 6.855, "c": 5.964}, "sites": [["Zn", "4e", 0.25, 0.0004, 0.1624], ["Ga", "2a", 0.25, 0.25, 0.6729], ["Ta", "2b", 0.25, 0.75, 0.6641], ["N", "2a", 0.25, 0.25, 0.3477], ["N", "2b", 0.25, 0.75, 0.3412], ["N", "4e", 0.25, 0.0006, 0.8235]]}}, "ground_state": {"method": "r²SCAN", "program": "dft", "energy_above_hull_meV_per_atom": 2, "magnetic_order": "none"}, "notes_on_the_results": {"notes": ["The path has a gap at every point that was calculated.", "The search went on to far references, which take a large shear, or a shift of over 1.2 Å for some atom or 0.56 Å as a root mean square. Their paths' values are printed only for comparison, since a real crystal may well not switch by so long a route.", "A far one, in space group Pmna, lies 354 meV per atom above the crystal. Its unrelaxed path's barrier is 354 meV per atom, and it carries 45.7 μC/cm².", "A far one, in space group P-1, lies 234 meV per atom above the crystal. Its unrelaxed path's barrier is 774 meV per atom, and it carries 132 μC/cm²."]}, "run_times": {"this_property": ["r²SCAN relaxation, 3 runs (16 atoms, 48 k-points): from 12 s (2 steps) to 22 s (10 steps) on 4 vCPUs (AMD EPYC), summing to 56 s.", "r²SCAN relaxation, 3 runs (16 atoms): from 6 s (96 k-points, 2 steps) to 20 s (48 k-points, 18 steps) on 16 vCPUs (AMD EPYC), summing to 34 s.", "r²SCAN single point, 2 runs (16 atoms): 17 s (192 k-points) and 20 s (200 k-points) on 4 vCPUs (AMD EPYC).", "r²SCAN single point (16 atoms, 200 k-points): 10 s on 16 vCPUs (AMD EPYC).", "r²SCAN single point with band energies, 4 runs (16 atoms): from 7 s (54 k-points, bands at 44 k-points) to 15 s (54 k-points, bands at 189 k-points) on 16 vCPUs (AMD EPYC), summing to 42 s.", "r²SCAN single point with band energies, 4 runs (16 atoms): from 11 s (48 k-points, bands at 22 k-points) to 14 s (128 k-points, bands at 15 k-points) on 4 vCPUs (AMD EPYC), summing to 49 s.", "r²SCAN single point with Berry-phase polarisation, 19 runs (16 atoms): from 67 s to 1.7 min (both of those: 240 k-points) on 4 vCPUs (AMD EPYC), summing to 29 min.", "r²SCAN single point with Berry-phase polarisation, 10 runs (16 atoms, 252 k-points): 51 s to 1.7 min each on 16 vCPUs (AMD EPYC), summing to 13 min.", "The learned potential PET-OMat, screening of polarisation-switching paths (16 atoms, 6 paths): 42 s on 4 vCPUs (AMD EPYC).", "Together these used 6.0 vCPU-hours."]}}